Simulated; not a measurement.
{"formula": "Tl2TeI6", "space_group": "P2_1/c", "property": "relaxed structure and ground state", "method": {"name": "r²SCAN0", "program": "dft", "in_general": "The crystal is relaxed with density functional theory in a plane-wave PAW code, using r²SCAN0, a hybrid of r²SCAN with a quarter of exact exchange, with spin. DFT starts from a learned potential's guess (PET-MAD or PET-OMat) where that lies near the starting structure, and from the starting structure too where the guess goes far. A few collinear magnetic orders are tried wherever a moment survives, and the relaxation keeps the starting symmetry unless such an order lowers it. All this is at 0 K, for perfectly ordered crystals, without zero-point energy, spin–orbit coupling, a Hubbard U or long-range dispersion forces. Here r²SCAN relaxes each crystal first and searches its magnetic orders. r²SCAN0 then relaxes it again on a coarser k-mesh, and its energy is corrected to the usual mesh by the change that r²SCAN shows between the two. In HSE06, where we tested it, that leaves an error of about 2 meV per atom in an insulator, and up to 20 in a metal. Where both functionals give a crystal no moments and a gap of over 0.15 eV, and r²SCAN shows that the coarser mesh displaces its structure, that is corrected in the same way.", "caveats": ["Here k is in the reciprocal axes of the conventional cell. r²SCAN0 is meant for wide gaps. In our tests, those that it put under 5 eV were 0.8 eV too wide on average.", "Spin–orbit coupling, which is left out, may narrow this gap. In our tests on 202 insulators with thallium, pooled over methods from PBE and r²SCAN to hybrids and G₀W₀, it took 0.15 eV off the gap in the median, and up to 1.0."]}, "structure": {"cell": {"a": 7.865, "b": 8.555, "c": 13.707, "beta": 124.35}, "sites": [["Tl", "4e", 0.2828, 0.0956, 0.7518], ["Te", "2a", 0, 0, 0], ["I", "4e", 0.1639, 0.0101, 0.2523], ["I", "4e", 0.2252, 0.7066, 0.0399], ["I", "4e", 0.3511, 0.1857, 0.0439]], "relaxed_in": "r²SCAN0", "starting_structure": "a measured one from the Crystallography Open Database", "before_relaxation": {"space_group": "P2_1/c", "cell": {"a": 7.765, "b": 8.174, "c": 13.756, "beta": 124.2}, "sites": [["Tl", "4e", 0.2902, 0.0815, 0.7551], ["Te", "2a", 0, 0, 0], ["I", "4e", 0.1817, 0.0024, 0.2526], ["I", "4e", 0.2366, 0.7084, 0.025], ["I", "4e", 0.3555, 0.1926, 0.0439]]}}, "values": {"volume_Å3_per_atom": 42.3, "density_g_per_cm3": 5.66, "formation_energy_eV_per_atom": -0.457, "band_gap_eV": 3.02, "least_direct_gap_eV": 3.15, "magnetic_order": "none"}, "measured": ["Measured at an unlisted temperature: a = 7.765 Å, b = 8.174 Å, c = 13.756 Å and β = 124.20° (Journal of Alloys and Compounds 367, 115, 2004; COD 1533514). The relaxed volume is 5.4% larger. In the measured cell, the relaxed fractional coordinates put every atom within 0.27 Å of its measured place."], "notes_on_the_results": {"notes": ["Relaxed Tl₂TeI₆: space group P2_1/c, 18 atoms in the primitive cell, 42.30 Å³ per atom, 5.66 g/cm³", "Neighbours: Tl has 8 I at 3.50 to 3.85 Å [1 more I at 4.48 Å]. Te has 6 I (2 at 2.93 and 4 at 2.94 Å) [TeI₆ octahedron]. I1 has 1 Te at 2.93 Å and 2 Tl at 3.50 and 3.60 Å. I2 has 1 Te at 2.94 Å and 3 Tl (1 at 3.68, 1 at 3.72 and 1 at 3.85 Å). I3 has 1 Te at 2.94 Å and 3 Tl (1 at 3.58, 1 at 3.69 and 1 at 3.81 Å).", "DFT ends in this structure both from the starting structure and from a learned potential's guess. Those two relaxations were in r²SCAN, from whose result r²SCAN0 went on.", "Formation energy: −0.457 eV per atom, from hcp Tl (space group P6_3/mmc), trigonal Te (space group P3_121) and solid I₂ (space group Cmce).", "Magnetism: no moments.", "r²SCAN had relaxed the crystal to 42.43 Å³ per atom.", "Band gap (r²SCAN0): 3.02 eV, indirect, from a point near k = (0.08, 0.2, −0.22) to the zone-boundary point k = (0.5, 0, 0). The least direct gap is 3.15 eV, at the zone-boundary point k = (0.5, 0, 0). Spin–orbit coupling, which is left out, may narrow this gap. In our tests on 202 insulators with thallium, pooled over methods from PBE and r²SCAN to hybrids and G₀W₀, it took 0.15 eV off the gap in the median, and up to 1.0. On this structure r²SCAN's gap is 1.92 eV, and its least direct gap is 2.04 eV. Here k is in the reciprocal axes of the conventional cell. r²SCAN0 is meant for wide gaps. In our tests, those that it put under 5 eV were 0.8 eV too wide on average."]}, "run_times": {"this_calculation": ["r²SCAN single point, 3 runs (18 atoms): from 15 s (8 k-points) to 58 s (18 k-points, spin-polarised) on 4 vCPUs (AMD EPYC), summing to 2.1 min.", "r²SCAN single point (18 atoms, 60 k-points): 12 s on 16 vCPUs (Intel Xeon).", "r²SCAN relaxation, 2 runs (18 atoms): 20 s (60 k-points, 2 steps) and 24 s (12 k-points, 6 steps) on 16 vCPUs.", "r²SCAN relaxation, 2 runs (18 atoms, 8 k-points): 24 s (3 steps) and 40 s (5 steps) on 4 vCPUs (AMD EPYC).", "r²SCAN0 relaxation (18 atoms, 8 k-points, 6 steps): 67 s on 32 vCPUs (AMD EPYC).", "r²SCAN single point with band energies, 3 runs (18 atoms, 12 k-points): from 8 s (bands at 17 k-points) to 17 s (bands at 49 k-points) on 16 vCPUs, summing to 41 s.", "r²SCAN0 single point with band energies (18 atoms, 12 k-points, bands at 4 k-points): 35 s on 32 vCPUs (AMD EPYC).", "Together these used 93 vCPU-minutes."]}}